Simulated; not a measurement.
{"material": "Ga0.75Sc0.25N with In on 12.5% of the cation sites, stress-free", "series": ["Wurtzites with 6 In on cation sites, in a cell of 48 formula units, stress-free: the host changes", "Ga0.75Sc0.25N with 6 X on cation sites, in a cell of 48 formula units, stress-free: the element X changes", "Ga0.75Sc0.25N with n In on cation sites, in a cell of 48 formula units, stress-free: the number n changes"], "method": "Plane-wave PAW DFT in our DFT code, with static nuclei, in a neutral periodic cell of 48 formula units, Ga30Sc12In6N48. Structures were searched with the learned potential PET-MAD, which also proposed the steps, and relaxed on r²SCAN+rVV10's forces at the k-point (¼, ¼, ¼). Values in r²SCAN, PBEsol and LDA are each relaxed again in that functional, on its own lattice, and HSE06's are single points on the r²SCAN+rVV10 structures. Energies, gaps and charges are taken on four k-points that include Γ, after a search for lower electronic states, which also tries spin in the main method, and in the others if the gap is narrow. A gap is between the last filled and the first empty level there, a defect's included. The smooth cutoff is centred at 570 eV, or 510 eV in HSE06. The cell's size and c/a are free, and it keeps its hexagonal shape. The cations are in one fixed quasi-random arrangement. Coordinations are Hoppe's effective ones, with their weighted bond lengths. The dopants' and vacancies' sites aren't searched again in the reversed state, so it can differ in energy. Uniform reversal is a climbing elastic band on which the columns of atoms along c are held in step. The atoms are otherwise free. A barrier is its top over the starting state. That top wasn't tested for a second unstable direction, so a lower way may lie beside it. The polarisation is half the charge that a reversal moves along c, by Berry phases. Those phases, and the images' and the reversed state's energies, are at (¼, ¼, ¼). The steepest slope is the field along c at which the band's own path would run downhill throughout. Nothing is relaxed in a field, so it only estimates the intrinsic coercive field. Real films switch by nuclei and moving walls, at lower fields. The free path holds no atoms, and its barrier depends on the cell's size. It was searched with PET-MAD, on which its way between the saddles rests. The other methods have only the saddle that is highest in the main one.", "known_errors": ["The checks against measurements give mean differences, for r²SCAN+rVV10 unless another method is named. Our marks were set beforehand. A value's is in brackets, and changes between compositions or stresses have to be within 50% of their size, with 80% going the right way.", "The polarisation, against the remanent one of AlScN, AlBN, AlYN, AlGdN, GaScN and ZnMgO films: 7% off on 15 values (mark 10%); the changes are 37% off; 6 of 6 go the right way. This met our marks.", "The steepest slope of a uniform reversal's energy against its polarisation, in stress-free cells, against alloy films' coercive fields: 4.0 times as large on 9 values (mark 50%). This missed our marks. In clamped AlScN it's 6 times. Films switch by nuclei and moving walls.", "That slope's relative changes, against those of coercive fields: the changes are 39% off; 12 of 14 go the right way. This met our marks.", "Barriers have no measured values. Other dopants weren't checked, nor the effects of vacancies.", "VASP's r²SCAN+rVV10 differs by 1% on 6 barriers (of 228 meV per formula unit on average).", "In undoped crystals, on 24 barriers (of 409 meV per formula unit on average), the differences from the RPA are 3% for r²SCAN+rVV10, 4% for r²SCAN, 8% for PBEsol, 4% for LDA and 2% for HSE06.", "The free path is searched twice, the second time harder, and the lower sound one is kept. ", "Our DFT code warns that the Berry phases' mesh is coarse, but 2×2×4 k-points changed 7 polarisations by 0.2% at most.", "Another quasi-random arrangement of the dopants changed 12 uniform barriers by 4% on average, and 19 meV per formula unit at most."], "starting_state": {"r²SCAN+rVV10": {"a_A": 3.31, "c_A": 5.261, "c_over_a": 1.59, "mean_u": 0.3835, "least_and_most_buckling_of_a_column_A": [0.49, 0.7], "volume_per_cation_site_A3": 24.96, "by_element": {"Ga": {"coordination": 4.0, "bond_A": 1.96, "bader_charge_e": 1.65}, "In": {"coordination": 4.0, "bond_A": 2.13, "bader_charge_e": 1.55}, "Sc": {"coordination": 4.0, "bond_A": 2.083, "bader_charge_e": 1.9}, "N": {"coordination": 3.9, "bond_A": 1.999, "bader_charge_e": -1.7}}}, "gap_eV": {"r²SCAN+rVV10": 2.41, "HSE06": 3.21}}, "uniform_reversal": {"by the layered hexagonal structure": {"motion": "Each buckled layer flattens, and buckles the other way.", "barrier_meV_per_formula_unit": {"r²SCAN+rVV10": 247.6, "r²SCAN": 258.2, "PBEsol": 231.5, "LDA": 234.8, "HSE06": 258.9}, "polarisation_uC_per_cm2": {"r²SCAN+rVV10": 118.3, "r²SCAN": 118.0, "PBEsol": 118.5, "LDA": 120.7}, "steepest_slope_as_a_field_there_and_back_MV_per_cm": {"r²SCAN+rVV10": [22.8, 22.8], "r²SCAN": [23.7, 23.7], "PBEsol": [21.4, 21.7], "LDA": [21.7, 21.9]}, "reversed_state's_energy_meV_per_formula_unit": {"r²SCAN+rVV10": 4.3, "r²SCAN": 4.0, "PBEsol": 3.4, "LDA": 3.8}, "r²SCAN+rVV10": {"anions'_mean_travel_against_the_cations_A": 1.229, "effective_charge_of_an_anion_over_that_travel_e": -3.0, "images": {"charge_switched_uC_per_cm2": [0.0, 6.8, 16.7, 30.8, 51.9, 82.1, 119.4, 155.9, 185.4, 206.3, 220.2, 229.9, 236.5], "energy_meV_per_formula_unit": [0.0, 11.0, 43.2, 92.6, 155.1, 218.3, 247.6, 219.4, 158.2, 96.5, 47.5, 15.5, 4.3], "largest_force_left_eV_per_A": 0.03}}, "top": {"r²SCAN+rVV10": {"a_A": 3.462, "c_A": 4.627, "c_over_a": 1.336, "mean_u": 0.5012, "least_and_most_buckling_of_a_column_A": [-0.01, 0.0], "volume_per_cation_site_A3": 24.02, "by_element": {"Ga": {"coordination": 3.8, "bond_A": 1.984, "bader_charge_e": 1.67}, "In": {"coordination": 4.6, "bond_A": 2.177, "bader_charge_e": 1.62}, "Sc": {"coordination": 4.6, "bond_A": 2.128, "bader_charge_e": 1.9}, "N": {"coordination": 4.0, "bond_A": 2.037, "bader_charge_e": -1.72}}}, "gap_eV": {"r²SCAN+rVV10": 1.76, "HSE06": 2.51}}}}, "lowest_free_path_found": {"search": "PET-MAD relaxed 10 paths, towards 1 reversed state. The one that was kept, by its r²SCAN+rVV10 top, began as the route by the layered hexagonal structure, taken by single columns. It has 21 high summits in PET-MAD, of which r²SCAN+rVV10 refined 1.", "barrier_meV_per_formula_unit": {"r²SCAN+rVV10": 92.1, "r²SCAN": 87.2, "PBEsol": 85.8, "LDA": 91.5, "HSE06": 84.7}, "r²SCAN+rVV10": {"barrier_eV_per_cell": 4.42, "barrier_over_the_lowest_uniform_one": 0.37, "columns_at_the_top": {"under a fifth of the way": 8, "on their way": 1, "over four fifths of the way": 15}}, "top": {"r²SCAN+rVV10": {"a_A": 3.328, "c_A": 5.303, "c_over_a": 1.593, "mean_u": 0.538, "least_and_most_buckling_of_a_column_A": [-0.71, 0.71], "volume_per_cation_site_A3": 25.44, "by_element": {"Ga": {"coordination": 3.9, "bond_A": 1.957, "bader_charge_e": 1.65}, "In": {"coordination": 3.9, "bond_A": 2.127, "bader_charge_e": 1.56}, "Sc": {"coordination": 4.0, "bond_A": 2.085, "bader_charge_e": 1.9}, "N": {"coordination": 3.8, "bond_A": 1.997, "bader_charge_e": -1.7}}}, "gap_eV": {"r²SCAN+rVV10": 2.2, "HSE06": 2.99}}}, "changes": {"from": "GaN with Sc on 25% of the cation sites, stress-free", "the barrier to uniform reversal by the layered hexagonal structure, in meV per formula unit": {"r²SCAN+rVV10": -20.6, "r²SCAN": -20.6, "PBEsol": -16.8, "LDA": -17.3, "HSE06": -17.2, "methods_agree_on_the_sign": "yes"}, "the barrier on the lowest free path found, in meV per formula unit": {"r²SCAN+rVV10": -3.3, "r²SCAN": -3.5, "PBEsol": -2.9, "LDA": -2.9, "HSE06": -3.4, "methods_agree_on_the_sign": "yes"}, "the polarisation that reverses by the layered hexagonal structure, in μC/cm²": {"r²SCAN+rVV10": -3.1, "r²SCAN": -3.1, "PBEsol": -3.0, "LDA": -3.0, "methods_agree_on_the_sign": "yes"}}, "r²SCAN+rVV10_structure_at_the_top_by_the_layered_hexagonal_structure": {"cell_A": [[10.387, 0.0, 0.0], [0.0, 11.994, 0.0], [0.0, 0.0, 9.253]], "fractional_positions": {"Ga": "0.9982 0.0032 0.9707; 0.1629 0.2487 0.9701; 0.9998 0.1618 0.2207; 0.1713 0.4120 0.2190; 0.9947 0.9990 0.4703; 0.9934 0.1603 0.7199; 0.0004 0.4976 0.9752; 0.1625 0.9232 0.2191; 0.9979 0.5000 0.4663; 0.1652 0.7539 0.4713; 0.9957 0.6722 0.7224; 0.1598 0.9183 0.7211; 0.3346 0.1669 0.2181; 0.4955 0.4091 0.2229; 0.5089 0.2459 0.4745; 0.3323 0.5021 0.9688; 0.5012 0.7511 0.9698; 0.5017 0.9217 0.2168; 0.5020 0.7541 0.4707; 0.5048 0.9174 0.7242; 0.8406 0.2453 0.9760; 0.6678 0.1628 0.2169; 0.6679 0.0024 0.4699; 0.8296 0.2422 0.4653; 0.6713 0.1608 0.7264; 0.8332 0.7536 0.9725; 0.8352 0.9238 0.2199; 0.6647 0.4970 0.4659; 0.6705 0.6748 0.7203; 0.8342 0.9197 0.7226", "In": "0.1637 0.2458 0.4695; 0.1631 0.4183 0.7217; 0.0023 0.6684 0.2202; 0.8334 0.4133 0.7185; 0.6673 0.5030 0.9742; 0.8313 0.7536 0.4712", "Sc": "0.1584 0.7532 0.9679; 0.3283 0.9977 0.9716; 0.5030 0.2496 0.9738; 0.3357 0.9938 0.4692; 0.3339 0.1648 0.7217; 0.5058 0.4166 0.7185; 0.3359 0.6709 0.2195; 0.3338 0.5000 0.4676; 0.3363 0.6752 0.7184; 0.6723 0.9966 0.9723; 0.8340 0.4083 0.2234; 0.6627 0.6712 0.2213", "N": "0.9998 0.0007 0.2190; 0.1684 0.2460 0.2152; 0.9889 0.1583 0.4640; 0.1574 0.4216 0.4661; 0.9977 0.0000 0.7230; 0.1519 0.2409 0.7263; 0.0005 0.1661 0.9781; 0.1682 0.4178 0.9748; 0.0098 0.4910 0.2186; 0.1733 0.7647 0.2145; 0.0101 0.6624 0.4721; 0.1534 0.9147 0.4717; 0.9966 0.5147 0.7239; 0.1559 0.7563 0.7267; 0.9869 0.6607 0.9715; 0.1546 0.9234 0.9698; 0.3322 0.0030 0.2220; 0.5000 0.2452 0.2187; 0.3478 0.1662 0.4769; 0.5084 0.4072 0.4751; 0.3327 0.9894 0.7201; 0.5139 0.2422 0.7300; 0.3254 0.1700 0.9641; 0.4872 0.4186 0.9680; 0.3348 0.4918 0.2280; 0.4989 0.7636 0.2222; 0.3327 0.6788 0.4707; 0.5126 0.9149 0.4701; 0.3386 0.5058 0.7108; 0.5126 0.7577 0.7194; 0.3384 0.6650 0.9697; 0.4992 0.9098 0.9721; 0.6670 0.0003 0.2184; 0.8338 0.2373 0.2282; 0.6661 0.1634 0.4663; 0.8323 0.4146 0.4668; 0.6682 0.9991 0.7250; 0.8327 0.2362 0.7140; 0.6812 0.1691 0.9779; 0.8447 0.4066 0.9758; 0.6549 0.4926 0.2231; 0.8298 0.7644 0.2206; 0.6547 0.6595 0.4679; 0.8306 0.9295 0.4738; 0.6667 0.5158 0.7189; 0.8338 0.7559 0.7228; 0.6678 0.6803 0.9744; 0.8443 0.9137 0.9696"}}, "run_times": ["one route's r²SCAN+rVV10 relaxations and elastic bands in our DFT code, with starts and steps from PET-MAD (96 atoms): 1,164 s on 8 vCPUs (Intel Xeon).", "a search for paths with PET-MAD, and its r²SCAN+rVV10 saddles in our DFT code, 2 runs (96 atoms): 1,698 to 5,334 s each on 16 vCPUs (AMD EPYC).", "r²SCAN+rVV10 single points in our DFT code, with a search for lower electronic states and Bader charges (96 atoms): 2,892 s on 8 vCPUs (Intel Xeon).", "the phases, bands and saddle relaxed again in r²SCAN, in our DFT code, with steps from PET-MAD (96 atoms): 575 s on 8 vCPUs (AMD EPYC).", "r²SCAN single points in our DFT code, with a search for lower electronic states (96 atoms): 476 s on 8 vCPUs (Intel Xeon).", "the phases, bands and saddle relaxed again in PBEsol, in our DFT code, with steps from PET-MAD (96 atoms): 378 s on 8 vCPUs (Intel Xeon).", "PBEsol single points in our DFT code, with a search for lower electronic states (96 atoms): 98 s on 8 vCPUs (Intel Xeon).", "the phases, bands and saddle relaxed again in LDA, in our DFT code, with steps from PET-MAD (96 atoms): 387 s on 8 vCPUs (Intel Xeon).", "LDA single points in our DFT code, with a search for lower electronic states (96 atoms): 253 s on 8 vCPUs (Intel Xeon).", "HSE06 single points in our DFT code, with a search for lower electronic states (96 atoms): 1,958 s on 16 vCPUs (Intel Xeon).", "r²SCAN+rVV10 single points in our DFT code, with a search for lower electronic states and Berry phases (96 atoms): 389 s on 16 vCPUs (Intel Xeon 6975P-C).", "r²SCAN single points in our DFT code, with a search for lower electronic states and Berry phases (96 atoms): 470 s on 8 vCPUs (Intel Xeon).", "PBEsol single points in our DFT code, with a search for lower electronic states and Berry phases (96 atoms): 469 s on 8 vCPUs (Intel Xeon).", "LDA single points in our DFT code, with a search for lower electronic states and Berry phases (96 atoms): 121 s on 8 vCPUs (Intel Xeon)."]}